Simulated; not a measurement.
{"formula": "KNbO3", "space_group": "R3m", "property": "infrared spectrum", "method": {"name": "r²SCAN, from the harmonic vibrations at Γ and the Born charges", "program": "dft", "known_error": "In our tests of r²SCAN on 200 measured infrared and Raman lines of 41 crystals, half of the frequencies were within 1.6% and nine in ten within 7%, soft ones worst, but no intensity was compared with a measurement."}, "notes": ["By symmetry, the optical modes are 3A1 + 4E, seen in both Raman and infrared spectra; and A2, seen in neither.", "Only a few kinds of bond are examined in naming a mode's motion, so it may also stretch others.", "The lines are at their harmonic, transverse frequencies. Stability away from Γ wasn't calculated. Intensities are areas, averaged over directions and for a mole of the formula as it's written. A relative one has the largest as 100, and is null where symmetry forbids the line. Brackets give the direction of the field that is absorbed. Only the main shares of the kinetic energy are given.", "The remaining notes are on the crystal's structure and ground state.", "The gap in r²SCAN is typically 20 to 30% too narrow, by our tests."], "values": {"infrared_active_lines": 7, "strongest_line_cm-1": 230, "its_intensity_km_per_mol": 4154, "total_intensity_km_per_mol": 9145, "highest_polar_longitudinal_frequency_cm-1": 819, "lines": [{"frequency_cm-1": 185, "symmetry": "E (⊥ c)", "relative_intensity": 0, "raman_active": true, "kinetic_energy": "K 78%, Nb 18%"}, {"frequency_cm-1": 187, "symmetry": "A1 (∥ c)", "relative_intensity": 0, "raman_active": true, "kinetic_energy": "K 78%, Nb 17%"}, {"frequency_cm-1": 230, "symmetry": "E (⊥ c)", "relative_intensity": 100, "raman_active": true, "kinetic_energy": "O 70%, Nb 30%", "motion": "stretches Nb–O"}, {"frequency_cm-1": 256, "symmetry": "A2", "relative_intensity": null, "raman_active": false, "kinetic_energy": "O 100%"}, {"frequency_cm-1": 267, "symmetry": "A1 (∥ c)", "relative_intensity": 33, "raman_active": true, "kinetic_energy": "O 70%, Nb 30%"}, {"frequency_cm-1": 286, "symmetry": "E (⊥ c)", "relative_intensity": 0, "raman_active": true, "kinetic_energy": "O 100%"}, {"frequency_cm-1": 519, "symmetry": "E (⊥ c)", "relative_intensity": 60, "raman_active": true, "kinetic_energy": "O 100%", "motion": "stretches Nb–O"}, {"frequency_cm-1": 591, "symmetry": "A1 (∥ c)", "relative_intensity": 26, "raman_active": true, "kinetic_energy": "O 99%", "motion": "stretches Nb–O"}]}, "structure": {"cell": {"a": 5.68, "c": 6.985}, "sites": [["K", "3a", 0, 0, 0], ["Nb", "3a", 0, 0, 0.4877], ["O", "9b", 0.1656, 0.8344, 0.3499]], "relaxed_in": "r²SCAN", "starting_structure": "a calculated one from the Materials Project"}, "measured": ["The measured highest zone-centre phonon that isn't an LO mode is about 600 cm⁻¹ (quoted by Eglitis et al., arXiv:mtrl-th/9606001, 1996).", "A measured frequency includes anharmonicity, which a harmonic one leaves out, and a mode that the measurement doesn't see can lie higher."], "ground_state": {"method": "r²SCAN", "program": "dft", "energy_above_hull_meV_per_atom": 0, "magnetic_order": "none"}, "notes_on_the_results": {"notes": ["The Born charges, as means over directions and each element's atoms, are 1.15 for K, 7.70 for Nb and −2.95 for O. A line's dipole needn't follow from the mean Born charges, since their principal values run from −5.91 to −1.46 for O."]}, "run_times": {"this_property": ["r²SCAN DFPT Γ-point phonons, permittivity and Born charges with their ground state (5 atoms, 128 k-points, further k-points of its own for the field's response): 18 s on 4 vCPUs (Intel Xeon)."]}}